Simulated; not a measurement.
{"formula": "YPt2In", "space_group": "P6_3/mmc", "property": "electron–phonon coupling and superconductivity", "method": {"name": "Harmonic phonons and their coupling to the electrons by linear response in r²SCAN, without spin–orbit coupling, and then the isotropic Eliashberg equations, with an assumed μ* of 0.13, the conventional value (arXiv:cond-mat/9604124), which we take at the phonons' root mean square energy", "program": "dft", "known_error": "In our tests on 39 superconductors it gave 0.3 to 5.5 times the measured transition temperature, and typically 1.3 times, on 20 its λ was typically 1.5 times the value inferred from experiment, and a few metals that hardly superconduct, or don't, got transitions of up to 12 K."}, "notes": ["The mesh of phonons stands for a supercell 14 Å wide. The electrons' smearing of 0.4 eV, with which the phonons were calculated, can hide a weak charge-density wave. For the sums over the Fermi surface, the phonons and their coupling were interpolated onto a much denser mesh.", "Spin–orbit coupling is left out, which may matter with Pt.", "Our own script gets the gap at 0 K, which is Δ and not 2Δ, from the isotropic transition by Mitrović's fit, the coherence length from that gap, and the penetration depth from λ and the plasma energy, as means over directions for a crystal without defects."], "caution": "Some of these results are doubtful; see the notes after them.", "values": {"electron_phonon_coupling_lambda": 0.44, "lambda_by_the_element_that_moves": {"Y": 0.08, "Pt": 0.26, "In": 0.1}, "three_lowest_branches_share_of_lambda_percent": 18, "most_strongly_coupled_share_of_the_zone_that_gives_half_of_lambda_percent": 43, "superconducting_temperature_K": 0.39, "superconducting_temperature_at_other_mu_star_K": {"0.10": 0.78, "0.16": 0.16}, "superconducting_temperature_anisotropic_K": 0.44, "superconducting_temperature_by_mcmillans_formula_K": 0.45, "superconducting_temperature_by_allen_and_dynes_formula_K": 0.46, "superconducting_gap_meV": 0.059, "london_penetration_depth_nm": 49, "coherence_length_nm": 1300, "sommerfeld_coefficient_with_phonon_enhancement_mJ_per_K2_per_mol_of_formula_units": 8.2, "states_of_both_spins_at_fermi_level_per_eV_per_atom": 0.6, "plasma_energy_eV": 4.8, "root_mean_square_fermi_speed_1e6_m_per_s": 0.54, "coupling_weighted_logarithmic_mean_phonon_energy_meV": 10, "coupling_weighted_root_mean_square_phonon_energy_meV": 12, "lambda_times_mean_square_phonon_energy_meV2": 69, "phonon_energy_below_which_half_of_lambda_lies_meV": 10, "highest_phonon_energy_meV": 23}, "structure": {"cell": {"a": 4.548, "c": 9.015}, "sites": [["Y", "2c", "1/3", "2/3", 0.25], ["Pt", "4f", "1/3", "2/3", 0.591], ["In", "2a", 0, 0, 0]], "relaxed_in": "r²SCAN", "starting_structure": "a calculated one from the Materials Project"}, "ground_state": {"method": "r²SCAN", "program": "dft", "energy_above_hull_meV_per_atom": 0, "magnetic_order": "none"}, "notes_on_the_results": {"notes": ["The density of states is averaged over much less than 0.1 eV, and a mean over that range differs from it.", "The anisotropic transition temperature is from equations that let the gap vary over the Fermi surface, and follow the density of states away from the Fermi level. At a quarter of that temperature, the middle 90% of the states at the Fermi level have gaps of 0.044 to 0.080 meV, a spread of 56% of their mean. With a transition under 1 K, that spread is unsure, and isn't among the values.", "With an eighth of the points on the mesh for the Fermi surface, λ comes out 1% lower, and the transition within 0.1 K. The full mesh's density of states is within 3% of the converged one. The phonons' own mesh wasn't refined. At q = (0.5, 0, 0) and q = (0.5, 0, 0.5) in the reciprocal axes of the cell that is given, where a distortion would double the primitive cell, the phonons are merely interpolated, so an instability there could be missed."]}, "run_times": {"this_property": ["r²SCAN single point, 2 runs (8 atoms): 4 s (75 k-points) and 10 s (726 k-points) on 4 vCPUs (AMD EPYC).", "r²SCAN relaxation (8 atoms, 256 k-points, 2 steps): 12 s on 4 vCPUs (AMD EPYC).", "r²SCAN DFPT electron–phonon coupling with its ground state, Boltzmann resistivity and Eliashberg equations (8 atoms, 144 k-points, 18-point q-mesh, 3,888-point fine k- and q-mesh): 22 min on 60 vCPUs (AMD EPYC).", "Together these used 22 vCPU-hours."]}}